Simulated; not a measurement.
{"material": "amorphous Ca₂Sc₂O₅ on GaN", "family": "amorphous insulators on GaN and silicon carbide", "design": {"channel": "GaN", "host": "Ca", "guest": "Sc", "share": 0.5, "nitrogen": 0}, "what": "one periodic stack of amorphous Ca₂Sc₂O₅ and GaN(0001), with two interfaces", "formula": "Ca26Ga120Sc26H18N120O74", "method": "Quenched from the melt with the learned potential PET-MAD, and partly relaxed in r²SCAN with the channel's inner planes held. The barriers use this stack's line-up, HSE06 edges for the channel, and dielectric-dependent PBE0 edges for the vibrating glass. The channel is two mirrored halves, whose backs are capped with hydrogen and face each other across a gap.", "check_against_measurements": {"summary": "Barriers for holes were compared with 18 photoemission values from three groups, mostly of simple oxides on GaN. A change of insulator within one group's values was 0.63 eV off, against 1.03 eV for predicting no change, but among the metal oxides alone it was hardly better than predicting no change. Barriers for electrons failed the same check (1.6 eV off, no better than no change), and oxynitrides, the interface's own dipole and the other properties are unchecked.", "properties": {"barrier for holes": {"bar": "missed, with an error in a change of 0.63 eV, where 0.5 was allowed and predicting no change gives 1.03", "least_change_taken_as_resolved": "0.65 eV"}}, "failed": {"barrier for electrons": "an error in a change of 1.63 eV, against a bar of 0.50 and 1.60 for predicting no change"}}, "known_limit": "Against 12 measured cases on GaN and SiC, ten of this method's conduction edges were within about 0.8 eV, as often high as low. MgO's was about 3 eV too low, and that of an oxide of Al and Ti 1.5 eV too high. So a change in the barrier for electrons between insulators was no better than predicting none.", "caveats": ["By our own rule, a cell is partly crystallised if its cations' strongest Bragg peak is over half a perfect crystal's. Glassy ones have 0.15 to 0.4 of it, and some lie between.", "The hybrid's gaps of these glasses can miss those of real films by about 2 eV either way. Silica's is 9.9 eV against a measured 8.9 (Afanas'ev and Stesmans, 2000), and MgO's barriers on GaN are 2.3 eV for holes and 0.1 for electrons, against a measured 1.2 and 2.8 (Supardan and colleagues, 2019)."], "quench_ps": 13.8, "partly_crystallised": false, "strongest_bragg_peak_of_the_cations": 0.213, "barriers_ev": {"electrons": 1.845, "holes": 0.651}, "r2scan_gap_at_one_k_point_ev": 1.252, "largest_force_left_ev_angstrom": 0.094, "structure_from_learned_potential": {"lattice_angstrom": [[9.567, 5.524, 0.0], [-9.567, 5.524, 0.0], [0.0, 0.0, 55.975]], "sites_fractional": [["Ga", 0.9992, 0.5008, 0.5024], ["Ga", 0.165, 0.8355, 0.495], ["Ga", 0.0031, 0.0112, 0.503], ["Ga", 0.1627, 0.3378, 0.5021], ["Ga", 0.3358, 0.6691, 0.5005], ["Ga", 0.3347, 0.1698, 0.5015], ["Ga", 0.4985, 0.5022, 0.5031], ["Ga", 0.6742, 0.8359, 0.5024], ["Ga", 0.5011, 0.001, 0.4992], ["Ga", 0.6681, 0.3409, 0.501], ["Ga", 0.8355, 0.6711, 0.5022], ["Ga", 0.8299, 0.1714, 0.504], ["N", 0.1663, 0.6679, 0.4899], ["N", 0.3334, 0.0019, 0.4891], ["N", 0.1703, 0.1737, 0.4903], ["N", 0.3322, 0.5018, 0.49], ["N", 0.5041, 0.8346, 0.4899], ["N", 0.5003, 0.3366, 0.4898], ["N", 0.6669, 0.6676, 0.4903], ["N", 0.8339, 0.0068, 0.4907], ["N", 0.6658, 0.1714, 0.4899], ["N", 0.8364, 0.5049, 0.4901], ["N", 0.0006, 0.841, 0.4899], ["N", 0.9961, 0.3346, 0.4901], ["Ga", 0.1663, 0.6646, 0.4543], ["Ga", 0.3349, 0.0022, 0.4539], ["Ga", 0.1669, 0.1677, 0.4554], ["Ga", 0.3334, 0.4992, 0.4552], ["Ga", 0.5014, 0.833, 0.4549], ["Ga", 0.5004, 0.3344, 0.4551], ["Ga", 0.666, 0.6664, 0.4555], ["Ga", 0.8331, 0.0014, 0.4557], ["Ga", 0.6683, 0.1683, 0.455], ["Ga", 0.8339, 0.5007, 0.4552], ["Ga", 0.9975, 0.8344, 0.4545], ["Ga", 0.9991, 0.3327, 0.4554], ["N", 0.0, 0.5, 0.4434], ["N", 0.1667, 0.8333, 0.4434], ["N", 0.0, 0.0, 0.4434], ["N", 0.1667, 0.3333, 0.4434], ["N", 0.3333, 0.6667, 0.4434], ["N", 0.3333, 0.1667, 0.4434], ["N", 0.5, 0.5, 0.4434], ["N", 0.6667, 0.8333, 0.4434], ["N", 0.5, 0.0, 0.4434], ["N", 0.6667, 0.3333, 0.4434], ["N", 0.8333, 0.6667, 0.4434], ["N", 0.8333, 0.1667, 0.4434], ["Ga", 0.0, 0.5, 0.4085], ["Ga", 0.1667, 0.8333, 0.4085], ["Ga", 0.0, 0.0, 0.4085], ["Ga", 0.1667, 0.3333, 0.4085], ["Ga", 0.3333, 0.6667, 0.4085], ["Ga", 0.3333, 0.1667, 0.4085], ["Ga", 0.5, 0.5, 0.4085], ["Ga", 0.6667, 0.8333, 0.4085], ["Ga", 0.5, 0.0, 0.4085], ["Ga", 0.6667, 0.3333, 0.4085], ["Ga", 0.8333, 0.6667, 0.4085], ["Ga", 0.8333, 0.1667, 0.4085], ["N", 0.1667, 0.6667, 0.397], ["N", 0.3333, 1.0, 0.397], ["N", 0.1667, 0.1667, 0.397], ["N", 0.3333, 0.5, 0.397], ["N", 0.5, 0.8333, 0.397], ["N", 0.5, 0.3333, 0.397], ["N", 0.6667, 0.6667, 0.397], ["N", 0.8333, 1.0, 0.397], ["N", 0.6667, 0.1667, 0.397], ["N", 0.8333, 0.5, 0.397], ["N", 0.0, 0.8333, 0.397], ["N", 1.0, 0.3333, 0.397], ["Ga", 0.1667, 0.6667, 0.3621], ["Ga", 0.3333, 1.0, 0.3621], ["Ga", 0.1667, 0.1667, 0.3621], ["Ga", 0.3333, 0.5, 0.3621], ["Ga", 0.5, 0.8333, 0.3621], ["Ga", 0.5, 0.3333, 0.3621], ["Ga", 0.6667, 0.6667, 0.3621], ["Ga", 0.8333, 1.0, 0.3621], ["Ga", 0.6667, 0.1667, 0.3621], ["Ga", 0.8333, 0.5, 0.3621], ["Ga", 0.0, 0.8333, 0.3621], ["Ga", 1.0, 0.3333, 0.3621], ["N", 0.0, 0.5, 0.3506], ["N", 0.1667, 0.8333, 0.3506], ["N", 0.0, 0.0, 0.3506], ["N", 0.1667, 0.3333, 0.3506], ["N", 0.3333, 0.6667, 0.3506], ["N", 0.3333, 0.1667, 0.3506], ["N", 0.5, 0.5, 0.3506], ["N", 0.6667, 0.8333, 0.3506], ["N", 0.5, 0.0, 0.3506], ["N", 0.6667, 0.3333, 0.3506], ["N", 0.8333, 0.6667, 0.3506], ["N", 0.8333, 0.1667, 0.3506], ["Ga", 0.0, 0.5, 0.3157], ["Ga", 0.1667, 0.8333, 0.3157], ["Ga", 0.0, 0.0, 0.3157], ["Ga", 0.1667, 0.3333, 0.3157], ["Ga", 0.3333, 0.6667, 0.3157], ["Ga", 0.3333, 0.1667, 0.3157], ["Ga", 0.5, 0.5, 0.3157], ["Ga", 0.6667, 0.8333, 0.3157], ["Ga", 0.5, 0.0, 0.3157], ["Ga", 0.6667, 0.3333, 0.3157], ["Ga", 0.8333, 0.6667, 0.3157], ["Ga", 0.8333, 0.1667, 0.3157], ["N", 0.1667, 0.6667, 0.3042], ["N", 0.3333, 1.0, 0.3042], ["N", 0.1667, 0.1667, 0.3042], ["N", 0.3333, 0.5, 0.3042], ["N", 0.5, 0.8333, 0.3042], ["N", 0.5, 0.3333, 0.3042], ["N", 0.6667, 0.6667, 0.3042], ["N", 0.8333, 1.0, 0.3042], ["N", 0.6667, 0.1667, 0.3042], ["N", 0.8333, 0.5, 0.3042], ["N", 0.0, 0.8333, 0.3042], ["N", 1.0, 0.3333, 0.3042], ["H", 0.3333, 1.0, 0.286], ["H", 0.1667, 0.1667, 0.286], ["H", 0.3333, 0.5, 0.286], ["H", 0.5, 0.8333, 0.286], ["H", 0.6667, 0.6667, 0.286], ["H", 0.6667, 0.1667, 0.286], ["H", 0.8333, 0.5, 0.286], ["H", 0.0, 0.8333, 0.286], ["H", 1.0, 0.3333, 0.286], ["Ga", 0.9989, 0.4958, 0.0015], ["Ga", 0.1652, 0.8325, 0.9998], ["Ga", 0.0028, 0.0028, 0.0002], ["Ga", 0.1733, 0.337, 0.0004], ["Ga", 0.3303, 0.6657, 0.9979], ["Ga", 0.3382, 0.1696, 0.9986], ["Ga", 0.5037, 0.5031, 0.9996], ["Ga", 0.6695, 0.8348, 0.9983], ["Ga", 0.5017, 0.9988, 0.0061], ["Ga", 0.6696, 0.3334, 0.9987], ["Ga", 0.835, 0.6669, 0.0021], ["Ga", 0.8402, 0.1673, 0.9984], ["N", 0.1664, 0.6675, 0.0114], ["N", 0.3347, 0.0011, 0.0111], ["N", 0.1717, 0.1672, 0.0112], ["N", 0.3378, 0.5046, 0.0112], ["N", 0.5012, 0.8312, 0.0109], ["N", 0.5032, 0.3335, 0.0107], ["N", 0.667, 0.6694, 0.0117], ["N", 0.8343, 0.0002, 0.011], ["N", 0.6711, 0.167, 0.0106], ["N", 0.8315, 0.4974, 0.0121], ["N", 0.0022, 0.8363, 0.0119], ["N", 0.0035, 0.3304, 0.012], ["Ga", 0.1671, 0.6668, 0.0461], ["Ga", 0.3316, 0.0004, 0.0468], ["Ga", 0.1673, 0.1668, 0.0462], ["Ga", 0.3341, 0.5008, 0.046], ["Ga", 0.5001, 0.8304, 0.0465], ["Ga", 0.5005, 0.3336, 0.0458], ["Ga", 0.6662, 0.667, 0.0463], ["Ga", 0.8333, 0.9999, 0.0459], ["Ga", 0.6697, 0.1691, 0.0466], ["Ga", 0.833, 0.4995, 0.0467], ["Ga", 0.0004, 0.8341, 0.0466], ["Ga", 0.0007, 0.3326, 0.0465], ["N", 0.0, 0.5, 0.0578], ["N", 0.1667, 0.8333, 0.0578], ["N", 0.0, 0.0, 0.0578], ["N", 0.1667, 0.3333, 0.0578], ["N", 0.3333, 0.6667, 0.0578], ["N", 0.3333, 0.1667, 0.0578], ["N", 0.5, 0.5, 0.0578], ["N", 0.6667, 0.8333, 0.0578], ["N", 0.5, 0.0, 0.0578], ["N", 0.6667, 0.3333, 0.0578], ["N", 0.8333, 0.6667, 0.0578], ["N", 0.8333, 0.1667, 0.0578], ["Ga", 0.0, 0.5, 0.0928], ["Ga", 0.1667, 0.8333, 0.0928], ["Ga", 0.0, 0.0, 0.0928], ["Ga", 0.1667, 0.3333, 0.0928], ["Ga", 0.3333, 0.6667, 0.0928], ["Ga", 0.3333, 0.1667, 0.0928], ["Ga", 0.5, 0.5, 0.0928], ["Ga", 0.6667, 0.8333, 0.0928], ["Ga", 0.5, 0.0, 0.0928], ["Ga", 0.6667, 0.3333, 0.0928], ["Ga", 0.8333, 0.6667, 0.0928], ["Ga", 0.8333, 0.1667, 0.0928], ["N", 0.1667, 0.6667, 0.1042], ["N", 0.3333, 1.0, 0.1042], ["N", 0.1667, 0.1667, 0.1042], ["N", 0.3333, 0.5, 0.1042], ["N", 0.5, 0.8333, 0.1042], ["N", 0.5, 0.3333, 0.1042], ["N", 0.6667, 0.6667, 0.1042], ["N", 0.8333, 1.0, 0.1042], ["N", 0.6667, 0.1667, 0.1042], ["N", 0.8333, 0.5, 0.1042], ["N", 0.0, 0.8333, 0.1042], ["N", 1.0, 0.3333, 0.1042], ["Ga", 0.1667, 0.6667, 0.1392], ["Ga", 0.3333, 1.0, 0.1392], ["Ga", 0.1667, 0.1667, 0.1392], ["Ga", 0.3333, 0.5, 0.1392], ["Ga", 0.5, 0.8333, 0.1392], ["Ga", 0.5, 0.3333, 0.1392], ["Ga", 0.6667, 0.6667, 0.1392], ["Ga", 0.8333, 1.0, 0.1392], ["Ga", 0.6667, 0.1667, 0.1392], ["Ga", 0.8333, 0.5, 0.1392], ["Ga", 0.0, 0.8333, 0.1392], ["Ga", 1.0, 0.3333, 0.1392], ["N", 0.0, 0.5, 0.1506], ["N", 0.1667, 0.8333, 0.1506], ["N", 0.0, 0.0, 0.1506], ["N", 0.1667, 0.3333, 0.1506], ["N", 0.3333, 0.6667, 0.1506], ["N", 0.3333, 0.1667, 0.1506], ["N", 0.5, 0.5, 0.1506], ["N", 0.6667, 0.8333, 0.1506], ["N", 0.5, 0.0, 0.1506], ["N", 0.6667, 0.3333, 0.1506], ["N", 0.8333, 0.6667, 0.1506], ["N", 0.8333, 0.1667, 0.1506], ["Ga", 0.0, 0.5, 0.1856], ["Ga", 0.1667, 0.8333, 0.1856], ["Ga", 0.0, 0.0, 0.1856], ["Ga", 0.1667, 0.3333, 0.1856], ["Ga", 0.3333, 0.6667, 0.1856], ["Ga", 0.3333, 0.1667, 0.1856], ["Ga", 0.5, 0.5, 0.1856], ["Ga", 0.6667, 0.8333, 0.1856], ["Ga", 0.5, 0.0, 0.1856], ["Ga", 0.6667, 0.3333, 0.1856], ["Ga", 0.8333, 0.6667, 0.1856], ["Ga", 0.8333, 0.1667, 0.1856], ["N", 0.1667, 0.6667, 0.197], ["N", 0.3333, 1.0, 0.197], ["N", 0.1667, 0.1667, 0.197], ["N", 0.3333, 0.5, 0.197], ["N", 0.5, 0.8333, 0.197], ["N", 0.5, 0.3333, 0.197], ["N", 0.6667, 0.6667, 0.197], ["N", 0.8333, 1.0, 0.197], ["N", 0.6667, 0.1667, 0.197], ["N", 0.8333, 0.5, 0.197], ["N", 0.0, 0.8333, 0.197], ["N", 1.0, 0.3333, 0.197], ["H", 0.3333, 1.0, 0.2153], ["H", 0.1667, 0.1667, 0.2153], ["H", 0.3333, 0.5, 0.2153], ["H", 0.5, 0.8333, 0.2153], ["H", 0.6667, 0.6667, 0.2153], ["H", 0.6667, 0.1667, 0.2153], ["H", 0.8333, 0.5, 0.2153], ["H", 0.0, 0.8333, 0.2153], ["H", 1.0, 0.3333, 0.2153], ["O", 0.4775, 0.8416, 0.9126], ["Sc", 0.5523, 0.4973, 0.8985], ["Sc", 0.8435, 0.3735, 0.5544], ["O", 0.6093, 0.3014, 0.6424], ["Ca", 0.052, 0.4435, 0.8383], ["O", 0.0363, 0.2439, 0.8258], ["O", 0.2865, 0.2018, 0.7771], ["Sc", 0.8949, 0.6927, 0.6023], ["O", 0.5, 0.8586, 0.5823], ["O", 0.431, 0.4115, 0.6159], ["O", 0.8726, 0.5286, 0.9284], ["O", 0.5331, 0.3649, 0.9259], ["O", 0.9687, 0.6009, 0.6254], ["Ca", 0.4765, 0.6463, 0.595], ["Ca", 0.0088, 0.5265, 0.776], ["Sc", 0.3474, 0.055, 0.7012], ["Ca", 0.9775, 0.176, 0.5594], ["O", 0.718, 0.2071, 0.918], ["Sc", 0.0019, 0.162, 0.8575], ["Sc", 0.2261, 0.3358, 0.6072], ["O", 0.1279, 0.116, 0.8756], ["Sc", 0.1726, 0.0042, 0.9486], ["O", 0.4063, 0.3828, 0.8771], ["O", 0.3219, 0.6762, 0.9658], ["O", 0.3504, 0.1576, 0.5341], ["O", 0.8178, 0.4949, 0.5827], ["O", 0.7413, 0.5957, 0.8804], ["Ca", 0.883, 0.596, 0.8493], ["O", 0.4864, 0.704, 0.6352], ["O", 0.5469, 0.1776, 0.5818], ["Ca", 0.3406, 0.1635, 0.6455], ["Ca", 0.6941, 0.0036, 0.908], ["Ca", 0.0932, 0.83, 0.6551], ["O", 0.8295, 0.6698, 0.9694], ["Sc", 0.0415, 0.0141, 0.6059], ["O", 0.1967, 0.3329, 0.9677], ["O", 0.4956, 0.9938, 0.5325], ["O", 0.9772, 0.556, 0.8155], ["O", 0.3381, 0.6838, 0.5338], ["Ca", 0.511, 0.1604, 0.9348], ["Ca", 0.682, 0.0778, 0.5952], ["Ca", 0.3008, 0.3074, 0.5526], ["O", 0.1249, 0.215, 0.7339], ["O", 0.1612, 0.8469, 0.967], ["O", 0.072, 0.7886, 0.8858], ["Ca", 0.8157, 0.5168, 0.6564], ["Sc", 0.4867, 0.5283, 0.6467], ["Ca", 0.8752, 0.8561, 0.5562], ["Sc", 0.9309, 0.4388, 0.7], ["O", 0.8955, 0.3146, 0.6632], ["O", 0.705, 0.6664, 0.9264], ["O", 0.3702, 0.3848, 0.6696], ["Sc", 0.1015, 0.3806, 0.7361], ["O", 0.2855, 0.9945, 0.9181], ["O", 0.0961, 0.3479, 0.8747], ["O", 0.6873, 0.0582, 0.6366], ["Sc", 0.2352, 0.3208, 0.8941], ["Sc", 0.0372, 0.2077, 0.9481], ["O", 0.285, 0.9264, 0.6299], ["O", 0.9792, 0.8801, 0.9235], ["Ca", 0.9302, 0.1906, 0.6343], ["O", 0.2889, 0.4725, 0.578], ["O", 0.3433, 0.1636, 0.965], ["O", 0.5149, 0.4984, 0.9666], ["O", 0.0409, 0.8569, 0.5849], ["Sc", 0.906, 0.314, 0.892], ["O", 0.1079, 0.4113, 0.6231], ["Ca", 0.7316, 0.8321, 0.628], ["Sc", 0.0062, 0.4854, 0.6021], ["Sc", 0.6759, 0.2055, 0.664], ["Ca", 0.5583, 0.4222, 0.6934], ["O", 0.1804, 0.1813, 0.926], ["O", 0.0051, 0.01, 0.9663], ["O", 0.4927, 0.0496, 0.6771], ["O", 0.3883, 0.2462, 0.7136], ["O", 0.1509, 0.3532, 0.5349], ["O", 0.6774, 0.8398, 0.9651], ["Sc", 0.1919, 0.5344, 0.5537], ["Sc", 0.8828, 0.6733, 0.9054], ["O", 0.8165, 0.1965, 0.5365], ["Sc", 0.5127, 0.8422, 0.5475], ["O", 0.8343, 0.1201, 0.8777], ["O", 0.7281, 0.3684, 0.6902], ["O", 0.01, 0.5038, 0.5355], ["O", 0.4864, 0.4866, 0.5353], ["Ca", 0.1922, 0.2373, 0.6934], ["O", 0.9839, 0.4746, 0.9696], ["O", 0.1549, 0.1811, 0.5835], ["O", 0.8593, 0.1779, 0.9655], ["O", 0.8624, 0.0138, 0.5995], ["O", 0.6765, 0.8379, 0.5358], ["O", 0.0212, 0.6112, 0.6785], ["O", 0.8984, 0.2972, 0.5837], ["O", 0.1453, 0.4419, 0.7703], ["Ca", 0.6086, 0.365, 0.6053], ["O", 0.703, 0.6741, 0.5934], ["O", 0.1089, 0.4082, 0.6994], ["O", 0.848, 0.6834, 0.5342], ["O", 0.3706, 0.4797, 0.919], ["O", 0.1491, 0.627, 0.5816], ["O", 0.9514, 0.4358, 0.736], ["O", 0.9346, 0.8401, 0.6296], ["Ca", 0.1552, 0.273, 0.7906], ["Sc", 0.8324, 0.8207, 0.9509], ["Sc", 0.3598, 0.3499, 0.9456], ["Ca", 0.6754, 0.5409, 0.5552], ["Ca", 0.3021, 0.8355, 0.896], ["Sc", 0.2651, 0.1535, 0.7445], ["O", 0.0068, 0.0342, 0.5348], ["Ca", 0.4844, 0.6899, 0.9412], ["Sc", 0.6912, 0.5033, 0.9485], ["O", 0.6751, 0.3249, 0.9653], ["Sc", 0.1236, 0.9818, 0.8981], ["Sc", 0.8487, 0.335, 0.9457], ["O", 0.1327, 0.165, 0.6314], ["O", 0.6674, 0.5973, 0.6612], ["O", 0.6703, 0.348, 0.5351], ["Ca", 0.1255, 0.6486, 0.9495], ["Ca", 0.4613, 0.9018, 0.6455], ["O", 0.9192, 0.4519, 0.869], ["Ca", 0.121, 0.4945, 0.661], ["Ca", 0.253, 0.8552, 0.5916], ["O", 0.0025, 0.3263, 0.9249], ["O", 0.2086, 0.0418, 0.6769], ["Sc", 0.5148, 0.1633, 0.5476], ["O", 0.258, 0.9827, 0.7312]]}, "structure_after_r2scan": {"lattice_angstrom": [[9.567, 5.524, 0.0], [-9.567, 5.524, 0.0], [0.0, 0.0, 55.975]], "sites_fractional": [["Ga", 0.9965, 0.498, 0.5025], ["Ga", 0.1631, 0.8336, 0.4954], ["Ga", 0.0001, 0.0079, 0.5031], ["Ga", 0.1598, 0.3345, 0.5021], ["Ga", 0.3323, 0.6653, 0.5008], ["Ga", 0.3325, 0.1671, 0.5011], ["Ga", 0.495, 0.4986, 0.5031], ["Ga", 0.6711, 0.8331, 0.5022], ["Ga", 0.4984, 0.9965, 0.4993], ["Ga", 0.6656, 0.3377, 0.5008], ["Ga", 0.8322, 0.6678, 0.5022], ["Ga", 0.8274, 0.1686, 0.504], ["N", 0.164, 0.6656, 0.4901], ["N", 0.3318, 0.9992, 0.489], ["N", 0.1676, 0.1707, 0.4903], ["N", 0.3292, 0.499, 0.49], ["N", 0.5006, 0.8306, 0.4898], ["N", 0.4985, 0.3342, 0.4897], ["N", 0.6639, 0.6646, 0.4902], ["N", 0.8315, 0.0042, 0.4906], ["N", 0.6627, 0.1679, 0.49], ["N", 0.8341, 0.502, 0.4901], ["N", 0.9982, 0.838, 0.49], ["N", 0.9938, 0.3321, 0.49], ["Ga", 0.1661, 0.6644, 0.4545], ["Ga", 0.3346, 0.0018, 0.454], ["Ga", 0.1665, 0.1675, 0.4555], ["Ga", 0.3331, 0.4989, 0.4553], ["Ga", 0.5009, 0.8325, 0.4549], ["Ga", 0.5002, 0.3343, 0.4551], ["Ga", 0.6655, 0.666, 0.4555], ["Ga", 0.8329, 0.0012, 0.4558], ["Ga", 0.6678, 0.1678, 0.4552], ["Ga", 0.8336, 0.5004, 0.4553], ["Ga", 0.9973, 0.8342, 0.4547], ["Ga", 0.9988, 0.3324, 0.4555], ["N", 0.0, 0.5, 0.4434], ["N", 0.1667, 0.8333, 0.4434], ["N", 0.0, 0.0, 0.4434], ["N", 0.1667, 0.3333, 0.4434], ["N", 0.3333, 0.6667, 0.4434], ["N", 0.3333, 0.1667, 0.4434], ["N", 0.5, 0.5, 0.4434], ["N", 0.6667, 0.8333, 0.4434], ["N", 0.5, 0.0, 0.4434], ["N", 0.6667, 0.3333, 0.4434], ["N", 0.8333, 0.6667, 0.4434], ["N", 0.8333, 0.1667, 0.4434], ["Ga", 0.0, 0.5, 0.4085], ["Ga", 0.1667, 0.8333, 0.4085], ["Ga", 0.0, 0.0, 0.4085], ["Ga", 0.1667, 0.3333, 0.4085], ["Ga", 0.3333, 0.6667, 0.4085], ["Ga", 0.3333, 0.1667, 0.4085], ["Ga", 0.5, 0.5, 0.4085], ["Ga", 0.6667, 0.8333, 0.4085], ["Ga", 0.5, 0.0, 0.4085], ["Ga", 0.6667, 0.3333, 0.4085], ["Ga", 0.8333, 0.6667, 0.4085], ["Ga", 0.8333, 0.1667, 0.4085], ["N", 0.1667, 0.6667, 0.397], ["N", 0.3333, 1.0, 0.397], ["N", 0.1667, 0.1667, 0.397], ["N", 0.3333, 0.5, 0.397], ["N", 0.5, 0.8333, 0.397], ["N", 0.5, 0.3333, 0.397], ["N", 0.6667, 0.6667, 0.397], ["N", 0.8333, 1.0, 0.397], ["N", 0.6667, 0.1667, 0.397], ["N", 0.8333, 0.5, 0.397], ["N", 0.0, 0.8333, 0.397], ["N", 1.0, 0.3333, 0.397], ["Ga", 0.1667, 0.6667, 0.3621], ["Ga", 0.3333, 1.0, 0.3621], ["Ga", 0.1667, 0.1667, 0.3621], ["Ga", 0.3333, 0.5, 0.3621], ["Ga", 0.5, 0.8333, 0.3621], ["Ga", 0.5, 0.3333, 0.3621], ["Ga", 0.6667, 0.6667, 0.3621], ["Ga", 0.8333, 1.0, 0.3621], ["Ga", 0.6667, 0.1667, 0.3621], ["Ga", 0.8333, 0.5, 0.3621], ["Ga", 0.0, 0.8333, 0.3621], ["Ga", 1.0, 0.3333, 0.3621], ["N", 0.0, 0.5, 0.3506], ["N", 0.1667, 0.8333, 0.3506], ["N", 0.0, 0.0, 0.3506], ["N", 0.1667, 0.3333, 0.3506], ["N", 0.3333, 0.6667, 0.3506], ["N", 0.3333, 0.1667, 0.3506], ["N", 0.5, 0.5, 0.3506], ["N", 0.6667, 0.8333, 0.3506], ["N", 0.5, 0.0, 0.3506], ["N", 0.6667, 0.3333, 0.3506], ["N", 0.8333, 0.6667, 0.3506], ["N", 0.8333, 0.1667, 0.3506], ["Ga", 0.0, 0.5, 0.3157], ["Ga", 0.1667, 0.8333, 0.3157], ["Ga", 0.0, 0.0, 0.3157], ["Ga", 0.1667, 0.3333, 0.3157], ["Ga", 0.3333, 0.6667, 0.3157], ["Ga", 0.3333, 0.1667, 0.3157], ["Ga", 0.5, 0.5, 0.3157], ["Ga", 0.6667, 0.8333, 0.3157], ["Ga", 0.5, 0.0, 0.3157], ["Ga", 0.6667, 0.3333, 0.3157], ["Ga", 0.8333, 0.6667, 0.3157], ["Ga", 0.8333, 0.1667, 0.3157], ["N", 0.1667, 0.6667, 0.3042], ["N", 0.3333, 1.0, 0.3042], ["N", 0.1667, 0.1667, 0.3042], ["N", 0.3333, 0.5, 0.3042], ["N", 0.5, 0.8333, 0.3042], ["N", 0.5, 0.3333, 0.3042], ["N", 0.6667, 0.6667, 0.3042], ["N", 0.8333, 1.0, 0.3042], ["N", 0.6667, 0.1667, 0.3042], ["N", 0.8333, 0.5, 0.3042], ["N", 0.0, 0.8333, 0.3042], ["N", 1.0, 0.3333, 0.3042], ["H", 0.3333, 1.0, 0.286], ["H", 0.1667, 0.1667, 0.286], ["H", 0.3333, 0.5, 0.286], ["H", 0.5, 0.8333, 0.286], ["H", 0.6667, 0.6667, 0.286], ["H", 0.6667, 0.1667, 0.286], ["H", 0.8333, 0.5, 0.286], ["H", 0.0, 0.8333, 0.286], ["H", 1.0, 0.3333, 0.286], ["Ga", 0.9998, 0.4957, 0.0008], ["Ga", 0.165, 0.8307, 0.9999], ["Ga", 0.0024, 0.0012, 0.0], ["Ga", 0.1731, 0.3357, 0.0], ["Ga", 0.33, 0.6645, 0.9981], ["Ga", 0.338, 0.1684, 0.9989], ["Ga", 0.5035, 0.5016, 0.9992], ["Ga", 0.6699, 0.8343, 0.9976], ["Ga", 0.5016, 0.9981, 0.006], ["Ga", 0.6696, 0.3324, 0.9988], ["Ga", 0.8347, 0.6651, 0.0019], ["Ga", 0.8407, 0.1666, 0.9985], ["N", 0.1665, 0.6663, 0.0116], ["N", 0.3346, 0.0, 0.0113], ["N", 0.1711, 0.1659, 0.0112], ["N", 0.3378, 0.5028, 0.0111], ["N", 0.5021, 0.8308, 0.0107], ["N", 0.5034, 0.333, 0.0108], ["N", 0.667, 0.6687, 0.0114], ["N", 0.8342, 0.9989, 0.0108], ["N", 0.6715, 0.1663, 0.0107], ["N", 0.8324, 0.4965, 0.012], ["N", 0.0015, 0.8348, 0.0119], ["N", 0.0041, 0.3304, 0.0118], ["Ga", 0.1668, 0.6665, 0.0461], ["Ga", 0.3315, 0.0002, 0.0468], ["Ga", 0.1671, 0.1667, 0.0461], ["Ga", 0.334, 0.5004, 0.0459], ["Ga", 0.5004, 0.8303, 0.0464], ["Ga", 0.5005, 0.3337, 0.0458], ["Ga", 0.6661, 0.667, 0.046], ["Ga", 0.8332, 0.9996, 0.0458], ["Ga", 0.6697, 0.1691, 0.0465], ["Ga", 0.8333, 0.4995, 0.0465], ["Ga", 0.0001, 0.8339, 0.0465], ["Ga", 0.0009, 0.3328, 0.0463], ["N", 0.0, 0.5, 0.0578], ["N", 0.1667, 0.8333, 0.0578], ["N", 0.0, 0.0, 0.0578], ["N", 0.1667, 0.3333, 0.0578], ["N", 0.3333, 0.6667, 0.0578], ["N", 0.3333, 0.1667, 0.0578], ["N", 0.5, 0.5, 0.0578], ["N", 0.6667, 0.8333, 0.0578], ["N", 0.5, 0.0, 0.0578], ["N", 0.6667, 0.3333, 0.0578], ["N", 0.8333, 0.6667, 0.0578], ["N", 0.8333, 0.1667, 0.0578], ["Ga", 0.0, 0.5, 0.0928], ["Ga", 0.1667, 0.8333, 0.0928], ["Ga", 0.0, 0.0, 0.0928], ["Ga", 0.1667, 0.3333, 0.0928], ["Ga", 0.3333, 0.6667, 0.0928], ["Ga", 0.3333, 0.1667, 0.0928], ["Ga", 0.5, 0.5, 0.0928], ["Ga", 0.6667, 0.8333, 0.0928], ["Ga", 0.5, 0.0, 0.0928], ["Ga", 0.6667, 0.3333, 0.0928], ["Ga", 0.8333, 0.6667, 0.0928], ["Ga", 0.8333, 0.1667, 0.0928], ["N", 0.1667, 0.6667, 0.1042], ["N", 0.3333, 1.0, 0.1042], ["N", 0.1667, 0.1667, 0.1042], ["N", 0.3333, 0.5, 0.1042], ["N", 0.5, 0.8333, 0.1042], ["N", 0.5, 0.3333, 0.1042], ["N", 0.6667, 0.6667, 0.1042], ["N", 0.8333, 1.0, 0.1042], ["N", 0.6667, 0.1667, 0.1042], ["N", 0.8333, 0.5, 0.1042], ["N", 0.0, 0.8333, 0.1042], ["N", 1.0, 0.3333, 0.1042], ["Ga", 0.1667, 0.6667, 0.1392], ["Ga", 0.3333, 1.0, 0.1392], ["Ga", 0.1667, 0.1667, 0.1392], ["Ga", 0.3333, 0.5, 0.1392], ["Ga", 0.5, 0.8333, 0.1392], ["Ga", 0.5, 0.3333, 0.1392], ["Ga", 0.6667, 0.6667, 0.1392], ["Ga", 0.8333, 1.0, 0.1392], ["Ga", 0.6667, 0.1667, 0.1392], ["Ga", 0.8333, 0.5, 0.1392], ["Ga", 0.0, 0.8333, 0.1392], ["Ga", 1.0, 0.3333, 0.1392], ["N", 0.0, 0.5, 0.1506], ["N", 0.1667, 0.8333, 0.1506], ["N", 0.0, 0.0, 0.1506], ["N", 0.1667, 0.3333, 0.1506], ["N", 0.3333, 0.6667, 0.1506], ["N", 0.3333, 0.1667, 0.1506], ["N", 0.5, 0.5, 0.1506], ["N", 0.6667, 0.8333, 0.1506], ["N", 0.5, 0.0, 0.1506], ["N", 0.6667, 0.3333, 0.1506], ["N", 0.8333, 0.6667, 0.1506], ["N", 0.8333, 0.1667, 0.1506], ["Ga", 0.0, 0.5, 0.1856], ["Ga", 0.1667, 0.8333, 0.1856], ["Ga", 0.0, 0.0, 0.1856], ["Ga", 0.1667, 0.3333, 0.1856], ["Ga", 0.3333, 0.6667, 0.1856], ["Ga", 0.3333, 0.1667, 0.1856], ["Ga", 0.5, 0.5, 0.1856], ["Ga", 0.6667, 0.8333, 0.1856], ["Ga", 0.5, 0.0, 0.1856], ["Ga", 0.6667, 0.3333, 0.1856], ["Ga", 0.8333, 0.6667, 0.1856], ["Ga", 0.8333, 0.1667, 0.1856], ["N", 0.1667, 0.6667, 0.197], ["N", 0.3333, 1.0, 0.197], ["N", 0.1667, 0.1667, 0.197], ["N", 0.3333, 0.5, 0.197], ["N", 0.5, 0.8333, 0.197], ["N", 0.5, 0.3333, 0.197], ["N", 0.6667, 0.6667, 0.197], ["N", 0.8333, 1.0, 0.197], ["N", 0.6667, 0.1667, 0.197], ["N", 0.8333, 0.5, 0.197], ["N", 0.0, 0.8333, 0.197], ["N", 1.0, 0.3333, 0.197], ["H", 0.3333, 1.0, 0.2153], ["H", 0.1667, 0.1667, 0.2153], ["H", 0.3333, 0.5, 0.2153], ["H", 0.5, 0.8333, 0.2153], ["H", 0.6667, 0.6667, 0.2153], ["H", 0.6667, 0.1667, 0.2153], ["H", 0.8333, 0.5, 0.2153], ["H", 0.0, 0.8333, 0.2153], ["H", 1.0, 0.3333, 0.2153], ["O", 0.4747, 0.8272, 0.9151], ["Sc", 0.5491, 0.4884, 0.8986], ["Sc", 0.8377, 0.3682, 0.5547], ["O", 0.5957, 0.26, 0.6402], ["Ca", 0.99, 0.3745, 0.8364], ["O", 0.9948, 0.1786, 0.8278], ["O", 0.2426, 0.1381, 0.776], ["Sc", 0.8759, 0.675, 0.6019], ["O", 0.494, 0.8424, 0.5829], ["O", 0.4192, 0.3932, 0.6163], ["O", 0.8647, 0.5174, 0.928], ["O", 0.5306, 0.3558, 0.9258], ["O", 0.944, 0.5816, 0.6258], ["Ca", 0.4618, 0.6237, 0.5954], ["Ca", 0.9024, 0.3954, 0.7753], ["Sc", 0.3236, 0.0099, 0.6994], ["Ca", 0.9693, 0.1664, 0.5598], ["O", 0.715, 0.1903, 0.9197], ["Sc", 0.9849, 0.1209, 0.8605], ["Sc", 0.2132, 0.3172, 0.6081], ["O", 0.1354, 0.102, 0.8761], ["Sc", 0.1737, 0.9999, 0.9491], ["O", 0.4067, 0.3756, 0.8762], ["O", 0.3218, 0.6732, 0.9662], ["O", 0.3459, 0.1516, 0.5336], ["O", 0.8025, 0.4805, 0.5823], ["O", 0.7348, 0.5689, 0.88], ["Ca", 0.7533, 0.4523, 0.8461], ["O", 0.4765, 0.6804, 0.6351], ["O", 0.5394, 0.1652, 0.5808], ["Ca", 0.3218, 0.1293, 0.6443], ["Ca", 0.6928, 0.9809, 0.9157], ["Ca", 0.068, 0.798, 0.6525], ["O", 0.8269, 0.6627, 0.9692], ["Sc", 0.0304, 0.9966, 0.6048], ["O", 0.1955, 0.3278, 0.9675], ["O", 0.488, 0.9821, 0.5325], ["O", 0.8658, 0.4329, 0.8139], ["O", 0.3301, 0.6738, 0.5342], ["Ca", 0.5122, 0.1547, 0.9358], ["Ca", 0.6717, 0.0666, 0.5945], ["Ca", 0.2919, 0.2959, 0.5529], ["O", 0.0821, 0.1408, 0.7313], ["O", 0.1614, 0.8421, 0.9674], ["O", 0.0864, 0.7745, 0.8903], ["Ca", 0.7944, 0.4754, 0.6573], ["Sc", 0.4714, 0.5036, 0.648], ["Ca", 0.8631, 0.8477, 0.5564], ["Sc", 0.8932, 0.373, 0.6995], ["O", 0.8724, 0.2615, 0.6655], ["O", 0.7041, 0.6591, 0.9256], ["O", 0.3425, 0.359, 0.6699], ["Sc", 0.0451, 0.2959, 0.7366], ["O", 0.2924, 0.9929, 0.9195], ["O", 0.0763, 0.3159, 0.8744], ["O", 0.6718, 0.0221, 0.6347], ["Sc", 0.2317, 0.3073, 0.8929], ["Sc", 0.0363, 0.202, 0.9478], ["O", 0.2624, 0.9042, 0.6276], ["O", 0.98, 0.8712, 0.9239], ["Ca", 0.9172, 0.1656, 0.6345], ["O", 0.2724, 0.4542, 0.5787], ["O", 0.3432, 0.1597, 0.9654], ["O", 0.5122, 0.4943, 0.9662], ["O", 0.0259, 0.8379, 0.5842], ["Sc", 0.8857, 0.2733, 0.893], ["O", 0.0905, 0.39, 0.6246], ["Ca", 0.7146, 0.827, 0.6243], ["Sc", 0.9954, 0.4704, 0.6035], ["Sc", 0.6523, 0.1612, 0.6633], ["Ca", 0.5303, 0.3788, 0.6938], ["O", 0.1792, 0.1736, 0.9262], ["O", 0.0035, 0.0041, 0.9662], ["O", 0.4666, 0.0045, 0.6746], ["O", 0.3571, 0.1967, 0.7125], ["O", 0.1448, 0.3449, 0.5348], ["O", 0.6786, 0.8375, 0.9643], ["Sc", 0.1821, 0.5223, 0.5541], ["Sc", 0.8828, 0.6608, 0.9042], ["O", 0.8114, 0.1906, 0.5364], ["Sc", 0.5054, 0.8304, 0.5481], ["O", 0.8278, 0.0743, 0.8839], ["O", 0.6934, 0.3162, 0.689], ["O", 0.0045, 0.4986, 0.5355], ["O", 0.4775, 0.4783, 0.5352], ["Ca", 0.1664, 0.1906, 0.6926], ["O", 0.9893, 0.4783, 0.969], ["O", 0.1493, 0.1666, 0.5834], ["O", 0.8605, 0.1754, 0.9658], ["O", 0.8557, 0.0022, 0.5958], ["O", 0.6696, 0.8323, 0.5353], ["O", 0.9924, 0.551, 0.6795], ["O", 0.8925, 0.2899, 0.5835], ["O", 0.0646, 0.3406, 0.7719], ["Ca", 0.5944, 0.3454, 0.6053], ["O", 0.6901, 0.6632, 0.5915], ["O", 0.0806, 0.3544, 0.7015], ["O", 0.8389, 0.676, 0.5341], ["O", 0.3679, 0.4686, 0.9184], ["O", 0.1358, 0.6108, 0.5823], ["O", 0.8853, 0.3356, 0.7353], ["O", 0.9134, 0.825, 0.6283], ["Ca", 0.1095, 0.1977, 0.7926], ["Sc", 0.8332, 0.813, 0.9504], ["Sc", 0.357, 0.341, 0.9452], ["Ca", 0.6664, 0.531, 0.5551], ["Ca", 0.3199, 0.8428, 0.8959], ["Sc", 0.2273, 0.0921, 0.743], ["O", 0.0001, 0.0262, 0.5349], ["Ca", 0.4789, 0.6736, 0.942], ["Sc", 0.6896, 0.497, 0.948], ["O", 0.6758, 0.322, 0.9656], ["Sc", 0.1279, 0.9687, 0.8994], ["Sc", 0.8513, 0.3338, 0.9458], ["O", 0.1187, 0.1433, 0.631], ["O", 0.642, 0.546, 0.6635], ["O", 0.6652, 0.3411, 0.5347], ["Ca", 0.1329, 0.6513, 0.9482], ["Ca", 0.4385, 0.8686, 0.6424], ["O", 0.8514, 0.3641, 0.8664], ["Ca", 0.1111, 0.4508, 0.665], ["Ca", 0.2345, 0.8386, 0.5895], ["O", 0.0008, 0.3205, 0.9252], ["O", 0.1878, 0.0017, 0.6749], ["Sc", 0.5098, 0.1547, 0.5469], ["O", 0.2324, 0.9305, 0.7288]]}, "definitions": "The barrier for holes is the channel's valence edge less the insulator's, and that for electrons is the insulator's conduction edge less the channel's. By our own rule, the glass's valence edge passes over one filled level for every 20 anions, which in oxides usually puts it 0.2 to 0.7 eV under the highest, and with nitrogen can put it further. Its conduction edge passes over up to as many empty levels that are spread over fewer than ten atoms.", "run_times": ["r²SCAN and HSE06 on the channel's crystal (4 atoms): 11 s on 16 vCPUs (Intel Xeon).", "melt, quench and vibrations of the glass with PET-MAD, 6 runs (108 atoms): 1,427 to 1,481 s each on 4 vCPUs (Intel Xeon).", "r²SCAN relaxation of the glass in the DFT code, 6 runs (108 atoms): 115 to 456 s each on 16 vCPUs (AMD EPYC).", "levels of the glass in the DFT code, once with HSE06 and twice with dielectric-dependent PBE0, 6 runs (108 atoms): 247 to 586 s each on 16 vCPUs (AMD EPYC, Intel Xeon).", "melt and quench of the insulator on the channel with PET-MAD, 10 runs (294 atoms): 735 to 2,307 s each on 16 vCPUs (AMD EPYC, Intel Xeon).", "r²SCAN relaxation of the stack in the DFT code, 10 runs (384 atoms): 409 to 1,208 s each on 16 vCPUs (AMD EPYC, Intel Xeon)."]}